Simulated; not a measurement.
{"formula": "BaThTe4", "space_group": "C2/m", "property": "Bader charges", "method": {"name": "r²SCAN+rVV10, with Bader's analysis of the density", "program": "our DFT code", "known_error": "In our tests on over 100 crystals, our DFT code's and VASP's mean charges of an element differed by 0.01 e in the median, and by about 0.3 e at most, in perchlorates, where our DFT code's match a calculation with all the electrons."}, "notes": ["Sites are numbered by element in the order of the structure's list, and are given only where an element's atoms differ by 0.05 e or more.", "A Bader charge is not an oxidation state: in a salt it's usually smaller, and in an alloy it also counts how the atoms share the space.", "Our own script averages the atoms' charges, and gives any maximum of the density on a bond between two like atoms of a non-metal or metalloid to those atoms.", "Electrons between the atoms, as in an electride, count as an atom's unless the density has a maximum there.", "The values leave out spin–orbit coupling.", "The remaining notes are on the crystal's structure and ground state.", "A real form can lie above another if it is made at high pressure or temperature. DFT can also misrank two forms, as r²SCAN puts rutile above anatase, and hcp Co above bcc."], "values": {"mean_charges_e": {"Ba": 1.4, "Th": 2.01, "Te": -0.85}, "charges_of_unlike_sites_e": {"Te1": -0.62, "Te2": -1.19, "Te3": -0.8}, "mean_basin_volumes_Å3": {"Ba": 28.0, "Th": 23.4, "Te": 40.1}}, "structure": {"cell": {"a": 16.142, "b": 6.482, "c": 10.417, "beta": 128.94}, "sites": [["Ba", "4i", 0.0983, 0, 0.3035], ["Th", "4i", 0.3584, 0, 0.2199], ["Te", "4i", 0.1014, 0, 0.6523], ["Te", "4i", 0.3872, 0, 0.5552], ["Te", "8j", 0.1417, 0.2505, 0.0458]], "relaxed_in": "r²SCAN+rVV10", "starting_structure": "a calculated one from the Materials Project"}, "ground_state": {"method": "r²SCAN+rVV10", "program": "our DFT code", "energy_above_hull_meV_per_atom": 9, "magnetic_order": "none"}, "notes_on_the_results": {"notes": ["The remaining notes are on the crystal's structure and ground state.", "The crystal lies 9 meV per atom above another structure of this formula, one from our own calculations in space group P2_1."]}, "run_times": {"this_property": ["Our DFT code, r²SCAN+rVV10 single point with Bader charges (12 atoms, 240 k-points): 28 s on 16 vCPUs (AMD EPYC)."]}}